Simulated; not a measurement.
{"formula": "AgCuS", "space_group": "Pnma", "property": "barrier to an ion's migration", "of": {"ion": "Ag", "charge": 1, "mechanism": "vacancy", "path": "the easiest that leads in all three directions"}, "method": {"name": "r²SCAN in a supercell, on paths from nudged elastic bands in the learned potential PET-MAD", "program": "The DFT code, with UPET 0.3.1 and ASE 3.30 for the paths", "known_error": "For vacancies of singly charged cations in eleven crystals in our tests, plain r²SCAN missed measured barriers by 0.1 eV on average, and at worst by 0.3 eV."}, "notes": ["The barrier is the least energy, above the lowest form of one isolated vacancy, at which the hops that were found join into one network in three directions. The energy to make the vacancy, its binding to other defects, and zero-point motion are left out.", "The supercell has 48 atoms and repeats every 10.3 Å, with the crystal's lattice held. The vacancy is made by removing Ag⁺, against a uniform background charge, so no polaron goes with it.", "The potential's own figures, the hops' lengths and the size corrections come from structures that the learned potential PET-MAD relaxed and DFT didn't. The potential was trained on r²SCAN, and has no notion of charge.", "Each energy has its own size correction, for the strain between the defect and its periodic copies, which the potential finds in a cell of 288 atoms. By a sum over point charges, the charge's interaction with its copies makes the barrier too high by about 0.5 eV divided by the static permittivity, which wasn't calculated.", "The search follows a limited number of forms and hops, and can miss a lower path.", "Fixed settings of the search for hops, unless a run says otherwise: BFGS relaxes the defect's forms to 0.015 eV/Å or for 150 steps, whichever comes first. Each hop is first relaxed halfway along, in up to 5 of the roomiest ways past the atoms in between. Only hops that may bear on a barrier, and a few more, get a band, by one of those ways. Another way gets one only if its middle lies below that band's top, so a lower way can be missed. A band starts with 5 to 9 images between its ends, and has springs of 1 eV/Å² and the improved tangent. FIRE moves it to 0.3 eV/Å or for 25 steps, and then, with its top image climbing and looser limits for the others, to 0.04 eV/Å or for 80 steps. A band that passes a resting place is split there. A top image that hasn't settled is then moved on its own, by BFGS. A hop is given up if its ends relax to other places, if over 0.12 eV/Å is left on its top image, or if an atom jumps over 2.2 Å between images. In a larger cell BFGS relaxes each form and saddle to 0.01 eV/Å or for 110 steps, with a saddle kept from moving along its unstable mode, or along its band if none is found. It counts as lost there if its fastest atom's distance to one of its 4 nearest neighbours changes by over 0.3 Å. Any band still running 120 minutes into the search is stopped, and so is any relaxation at 180 minutes.", "Fixed settings of the denser bands in PET-MAD: up to 12 hops that still have no saddle, and may decide the easiest path or the barrier that was asked for, get such bands from two starts, and keep the lower. Those have 7 to 35 images between their ends, whatever number the run has set, and springs of 5 eV/Å². FIRE moves them whole for up to 250 steps, and only then do their top images climb, by BFGS. They are given up 220 minutes into the search, and in this potential the search's other two limits on time are 180 minutes longer than usual.", "Fixed settings of DFT's correction of a hop: it takes up to 10 quasi-Newton steps, which start from the potential's force constants and move no atom over 0.2 Å. They end once the next is predicted to change the energy by under 0.02 eV, or 0.06 after the last that is allowed, and that change is added. A saddle whose first forces reach 0.15 eV/Å (rms) is also tested by a step off it, if any step is left.", "The remaining notes are on the crystal's structure and ground state.", "A measured crystal that otherwise matches it is reported with a distortion to a lower symmetry, which the calculated one lacks.", "r²SCAN puts Cu's and Ag's filled d levels too high, so such a compound's gap is typically 0.6 to 1.1 eV too narrow, and can close."], "structure": {"cell": {"a": 8.156, "b": 3.98, "c": 6.577}, "sites": [["Ag", "4c", 0.0127, 0.25, 0.1787], ["Cu", "4c", 0.24, 0.25, 0.8015], ["S", "4c", 0.2268, 0.25, 0.4519]], "relaxed_in": "r²SCAN", "starting_structure": "a measured one from the Crystallography Open Database"}, "values": {"barrier_in_all_three_directions_eV": 0.72, "hops_calculated_in_DFT": [{"between": "the plain vacancy and the split vacancy", "atoms_move_in_step": false, "atoms_move_by_Å": [5.77, 1.48], "saddle_above_the_lowest_form_eV": 0.72}, {"between": "the plain vacancy and the plain vacancy", "length_Å": 5.77, "saddle_above_the_lowest_form_eV": 0.73}], "energy_above_the_lowest_form_eV": {"the plain vacancy": 0.0, "the split vacancy": 0.01}, "neighbours_of_the_ion_that_moves_farthest": {"at_the_limiting_saddle": "3 S at 2.44 to 2.64 Å and 2 Cu at 2.66 to 3.00 Å", "nearest_other_atom_there": "Ag at 2.87 Å", "nearest_S_there_had_they_not_moved": "2.19 to 2.60 Å", "nearest_S_when_it_is_on_its_lattice_site": "2 at 2.50 Å"}, "size_correction_in_the_barrier_eV": 0.0, "by_the_learned_potential_alone": {"barrier_in_all_three_directions_eV": 0.7, "energies_along_the_limiting_hop_without_size_correction_eV": [0.01, 0.35, 0.49, 0.54, 0.7, 0.63, 0.65, 0.5, 0.43, 0.17, 0.06], "limiting_hop_bows_by_Å": 0.5}}, "ground_state": {"method": "r²SCAN", "program": "dft", "energy_above_hull_meV_per_atom": 17, "magnetic_order": "none"}, "notes_on_the_results": {"notes": ["As the potential relaxes it, without DFT, the vacancy is lowest on a single site. It is as low when split, with one Ag between two empty sites that lie 3.09 Å apart (that Ag has 2 S at 2.45 Å and 4 Cu at 2.70 to 3.10 Å).", "For the other form, DFT's energy is that of a structure which the potential relaxed and DFT didn't, since DFT's forces on it were already small. The path also needs 1 other kind of hop, with a lower saddle, which this calculation left to the potential. The search tries no hop longer than 6.3 Å, and the 0.72 eV hop is nearly that long, so it may have missed a lower path.", "On the potential's vacancy and saddle, r²SCAN found forces of 0.07 eV/Å (rms). Relaxing them in r²SCAN moved atoms by up to 0.13 Å. That took 1 step for the vacancy and 1 step for the saddle.", "Of 24 candidate hops, the potential has a finished band for 23. The search dropped 1 of the 24 beforehand, for lying over about 5 eV halfway or for sliding to another resting place. With no correction for the cell's size, it has the limiting hop's top at 0.70 eV. The lowest hops that this calculation left to the potential are one from the plain vacancy to the plain vacancy, of 4.68 Å, with its top at 0.06 eV; one from the plain vacancy to the split vacancy, in which 2 atoms move together, by 4.68 and 1.48 Å, at 0.06 eV; one from the plain vacancy to the split vacancy, of 1.48 Å, at 0.07 eV.", "The easiest path, which crosses the crystal along b, takes 0.03 eV, by a calculation that rests partly on structures which only the potential relaxed.", "In the supercell the potential has 0.07 eV for the saddle that limits its own easiest path, and on the same structures, with no atom moved, a second potential, PET-OMat, has 0.03 eV.", "The remaining notes are on the crystal's structure and ground state.", "The crystal's relaxation began in space group Pmc2_1 with 12 atoms in the primitive cell, and ended within 0.03 Å of the higher symmetry of space group Pnma."]}, "run_times": {"this_property": ["The learned potential PET-MAD, relaxations and nudged elastic bands for a vacancy's hops, then single points of the smaller cell in PET-OMat (47 atoms, at least 23 paths, minima and saddles relaxed again with 287 atoms): 2.5 h on 16 vCPUs (Intel Xeon).", "The learned potential PET-MAD, finite-difference Hessian to precondition DFT's steps, 4 runs (47 atoms): 27 to 41 s each on 4 vCPUs, summing to 2.2 min.", "r²SCAN single point, 7 runs (47 atoms, 9 k-points, charged cell): 15 to 47 s each on 16 vCPUs, summing to 2.5 min.", "Together these used 41 vCPU-hours."]}}